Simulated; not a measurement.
{"formula": "Sr2Rh2P", "space_group": "C2/c", "property": "electric field gradients and quadrupole couplings", "method": {"name": "r²SCAN", "program": "dft", "known_error": "In our tests on 74 crystals, 83 quadrupole couplings of various elements lay typically 10% from the measured ones, and within 25% four times in five, though small ones can be far off."}, "notes": ["The gradients are for atoms at rest. Vzz is the tensor's principal value of largest size. A coupling is the size of eQVzz/h, for the isotope's tabulated quadrupole moment Q (Stone, IAEA, INDC(NDS)-0833, 2021)."], "caution": "Some of these results are doubtful; see the notes after them.", "values": {"sites": {"Sr": {"Vzz_1e21_V_per_m2": 10.1, "asymmetry": 0.92, "Vzz_axis": "at 82° to its shortest bond (to Rh)", "isotope": "87Sr", "quadrupole_coupling_size_MHz": 74.8, "highest_NQR_line_MHz": 11.6}, "Rh": {"Vzz_1e21_V_per_m2": -11.3, "asymmetry": 0.81}, "P": {"Vzz_1e21_V_per_m2": -1.7, "asymmetry": 0.15}}}, "structure": {"cell": {"a": 10.005, "b": 6.044, "c": 7.434, "beta": 101.54}, "sites": [["Sr", "8f", 0.1515, 0.1255, 0.1455], ["Rh", "8f", 0.1151, 0.3716, 0.5084], ["P", "4e", 0, 0.5759, 0.25]], "relaxed_in": "r²SCAN", "starting_structure": "a calculated one from the Alexandria database"}, "ground_state": {"method": "r²SCAN", "program": "dft", "energy_above_hull_meV_per_atom": 36, "magnetic_order": "none"}, "notes_on_the_results": {"notes": ["At Rh and P, a coarser mesh of k-points may change the gradient by up to a quarter, or by 0.04 × 10²¹ V/m² where it is small.", "Where the asymmetry is near 1, Vzz's sign and axis say little."]}, "run_times": {"this_property": ["r²SCAN single point with electric field gradients, 2 runs (10 atoms): 21 s (972 k-points) and 31 s (1,920 k-points) on 16 vCPUs (AMD EPYC)."]}}